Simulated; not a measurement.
{"formula": "Ba3PdAu", "space_group": "C2/m", "property": "Mössbauer parameters", "of": {"nucleus": "197Au"}, "method": {"name": "r²SCAN", "program": "dft", "known_error": "Those of linear gold(I) were 11 to 38% too small, and those of square-planar gold(III) up to 1.9 mm/s off, most of all where the measured one is near zero."}, "notes": ["Spin–orbit coupling is left out, which can move the gradients at and beside Au. In our tests it moved some heavy elements' by next to nothing, and Bi's in Bi₂Se₃ by over half.", "The line was fitted to shifts from −1.47 to +2.45 mm/s, so one outside that range may be further off."], "caution": "The crystal's structure or ground state is in some doubt; see the notes after the results.", "values": {"sites": {"Au": {"isomer_shift_mm_per_s": null, "quadrupole_splitting_mm_per_s": -0.66, "Vzz_1e21_V_per_m2": -6.21, "asymmetry": 0.21, "Vzz_axis": "at 90° to its shortest bond (to Ba)"}}}, "structure": {"cell": {"a": 16.823, "b": 5.498, "c": 9.483, "beta": 124.3}, "sites": [["Ba", "4i", 0.0859, 0, 0.4258], ["Ba", "4i", 0.2459, 0, 0.2364], ["Ba", "4i", 0.4151, 0, 0.0896], ["Pd", "4i", 0.1595, 0, 0.824], ["Au", "4i", 0.3394, 0, 0.6725]], "relaxed_in": "r²SCAN", "starting_structure": "a calculated one from the Alexandria database"}, "ground_state": {"method": "r²SCAN", "program": "dft", "energy_above_hull_meV_per_atom": 28, "magnetic_order": "none"}, "notes_on_the_results": {"notes": ["The parameters are for atoms at rest. Velocities are for the γ ray of 77.3 keV. The splitting has the sign of eQVzz, for the ground level's tabulated quadrupole moment Q of +547 mb (Stone, IAEA, INDC(NDS)-0833, 2021).", "At Au the isomer shift comes out as +7.53 mm/s.", "By Löwdin's projections in the DFT code, Au's d orbitals hold 9.70 electrons, and dxy + dx²−y² − (dxz + dyz)/2 − dz² is 0.00, with z along the axis of Vzz. These counts move charge from anions to cations, so they compare only between sites with like neighbours, and to about 0.03 electron. A positive imbalance makes Vzz more positive, but uneven p orbitals, which aren't counted, often outweigh it.", "The isomer shift is against a source in Pt, from the density at the nucleus by a straight line that is fitted to the measured shifts of 12 sites. It misses those by nearly a fifth of their range, so the shift isn't given as a value.", "The remaining notes are on the crystal's structure and ground state.", "The crystal's relaxation moved far from the starting structure."]}, "run_times": {"this_property": ["r²SCAN single point with electric field gradients (10 atoms, 1,080 k-points): 58 s on 16 vCPUs (Intel Xeon).", "r²SCAN single point with electric field gradients on a coarser k-mesh as a check (10 atoms, 540 k-points): 3.3 min on 4 vCPUs (Intel Xeon).", "r²SCAN single point (10 atoms, 270 k-points): 24 s on 16 vCPUs (AMD EPYC).", "Together these used 35 vCPU-minutes."]}}